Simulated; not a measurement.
{"property": "capture of carriers at a defect's level", "host": "rock-salt MgO", "formula": "MgO", "space_group": "Fm-3m", "defect": "N on a site of O", "symbol": "N_O", "level": "(+2/+1)", "series": ["Capture at the levels of N_O in rock-salt MgO", "Capture at the (+2/+1) level of N_O in rock-salt MgO, alone and with a neighbouring defect", "Capture at the (+2/+1) level of defects on a site of O in rock-salt MgO", "Capture at the (+2/+1) level of N on an anion's site, in several hosts"], "method": "Every value is calculated by DFT, and not measured, in our plane-wave PAW DFT code. Each is under its method's name: the screened hybrid HSE06; DD-r²SCAN, which is r²SCAN with a share of 1/ε∞ = 0.333 of unscreened exact exchange; the middle-range hybrid HISS; or plain r²SCAN, whose gap is too narrow. The cell has 160 sites, on r²SCAN's lattice, with one mean-value k-point and smooth cutoffs centred on 510 eV (HSE06 and HISS) and 540 eV (DD-r²SCAN and r²SCAN). Each charge's start came from a search of many sites, shapes and spins in r²SCAN and HSE06, on an earlier build. HSE06 relaxed those starts. To find two states that a downhill path joins, one charge's structure is then given the other charge and relaxed. Each method relaxed both states at those spins, and followed each along the line through the minima, with closed shells kept unpolarised. Lower electronic states were searched for at both minima's structures, and not at the other points. The points take a looser SCF tolerance than the default, which moved a test's energy by under 0.2 meV. Where the carrier leaves its orbital on the defect, the difference of the two curves is extended as a straight line. Levels have Kumagai and Oba's correction (Phys. Rev. B 89, 195205), and count from that method's own band edges. The ions beyond the cell are added, as a second vibration that a point charge displaces, to the relaxation energies, Huang–Rhys factors, light, barriers and cross-sections. Cross-sections follow Alkauskas, Yan and Van de Walle (Phys. Rev. B 90, 075202), on each method's anharmonic curves. All take HSE06's electron–phonon coupling with the bands within 26 meV of the edge, uncorrected for the cell's charge, and a point charge's Sommerfeld factor at HSE06's harmonic mean mass. That analysis is by our own code. There is no spin–orbit coupling, dispersion term, vibrational entropy or narrowing of the gap by vibrations.", "lab_check": {"result": "This kind missed most of the marks that were set before it was compared with measurements. Only its levels passed. The figures are HSE06's, mostly for Si, Ge and GaN, and no gate oxide or silicon nitride was checked.", "levels": "Passed in HSE06 and DD-r²SCAN, and missed in the other two. 55 of 57 were found, and missed by 0.13 eV on average (10% of the gap), and by up to 0.67. DD-r²SCAN's missed by 0.13, HISS's by 0.18 and r²SCAN's by 0.28. Differences within a host missed by 0.14 eV, which is 90% of their mean size, though those over 0.2 eV had the right sign in 93% of pairs. The only three in oxides (Ga₂O₃ and ZnO) were all about 0.4 eV too shallow (34 to 71% of their depth). HSE06's gaps of GaN and AlN are 8% too narrow, and the other hybrids' 5 to 16% too wide. Oxides' gaps may be further off.", "relaxation_energies": "Missed. 20 were too large by 0.17 eV on average (53% of the measured mean), as an offset and not a factor, and the other hybrids' were larger still. In GaN about 0.07 eV of that comes from how the measured ones are defined. Changes within a host were good to 28%, and those over 0.1 eV had the right sign in 96% of pairs. Ten phonon energies were 37% too low, largely as they leave out the ions beyond the cell.", "light": "Missed. All 16 energies were too low, by 0.45 eV on average (17%; DD-r²SCAN's missed by 12% and HISS's by 11%) and by up to 1.3 in ZnO, though changes over 0.2 eV within a host all had the right sign. Ten widths in GaN were within 11% on average, but their order was unreliable.", "cross_sections": "Missed badly. 30 of 44 got a value. The 16 that release under three times their relaxation energy were off by a median factor of 10, and by up to 10⁵. The other 14 were off by a median factor of about 6,000, and by up to 10¹⁰ or more, nearly all too low, as were all 7 at attractive centres.", "barriers": "Missed. The cross-sections' own had a value for only 11, which missed by 0.02 eV on average, or as much as their size. Of the 16 classical barriers on the curves, 8 were under 0.1 eV, and the rest were 0.12 to 2.3 eV. So a high barrier or a small cross-section here doesn't show that the real capture is slow."}, "known_error": "A random sample, of 69 levels of 25 defects, was repeated in HSE06 in a cell about twice as large, at one k-point. In gaps over 2 eV the levels moved by 0.3% of the gap on average, the relaxation energies by 1.5% of their mean and the barriers by 5% of theirs. In narrower gaps those were 1.3%, 7% and 27%, the last mostly in a few cases. Cross-sections typically moved under twofold, but at worst by over 10⁵ (in Ge). By the later, fuller set of those repeats, about one in nine distances between the minima, and one in seven Huang–Rhys factors, moved by 10% or more. Searching 26 crossings in all coordinates changed their barriers by about 20% of their mean, and lowered 5 by over 0.1 eV. In a small cell, VASP's HSE06 repeated 172 sums of the two relaxation energies to 0.3% of their mean in the wider gaps, and to 0.5% in the narrower. In one more it ended in another electronic state, and was 55% higher. A barrier that rests on an extended curve is rough. Searching 61 defects again, with three times the random moves, found a lower state at 7 of their 183 stable charges (4%).", "definitions": "Q is the mass-weighted distance along the straight line from the higher charge's minimum (x = 0) to the lower's (x = 1). A charge's relaxation energy is its energy at the other's structure above its own minimum. Its phonon energy is from the cell's curvature along Q about that minimum, and its Huang–Rhys factor counts the phonons in its relaxation. A barrier on the curves is the least classical energy at which the two states meet, with the carrier at its band's edge. Tunnelling or a crossing off the line can make a real activation energy far lower, and a repulsive centre's field adds to it. Marcus's is (released − λ)²/4λ, for the mean relaxation energy λ, where the two are within twofold. A capture is inverted if it releases more than the final charge's relaxation energy. Light's energies are vertical ones, between the level and that band's edge. They're given where they lie in the gap and both charges keep the carrier on the defect, and don't show that it glows. A width is at half height, for a Gaussian. It takes one vibration along the line for all those in the cell, and so is narrower than they would give wherever soft and stiff ones both take part. A cross-section is for direct capture by many phonons alone, into one final structure, and is the coefficient over √(3kT/m), with the density-of-states mass. It leaves out capture through excited or hydrogen-like states, other vibrations, Auger capture and light, so a real one can be far larger. The carrier is taken to be in its band, though many oxides trap holes by themselves. A host's atom between the sites, with an empty site beside it, has sometimes just swung aside by about 1 Å, with its bonds whole. A small v is a vacancy.", "notes_with_values_in_HSE06_unless_they_name_another_method": ["Some of these results are doubtful; see the notes after them."], "band_gap_eV": {"HSE06": 6.54, "DD-r²SCAN": 8.62, "HISS": 7.81, "r²SCAN": 5.69}, "level_above_valence_band_eV": {"HSE06": 0.13, "DD-r²SCAN": 1.02, "HISS": 0.65, "r²SCAN": -1.02}, "distance_between_the_minima_u½Å": {"HSE06": 4.81, "DD-r²SCAN": 4.81, "HISS": 4.85, "r²SCAN": 4.75}, "longest_move_of_an_atom_Å": {"HSE06": 0.76, "DD-r²SCAN": 0.77, "HISS": 0.78, "r²SCAN": 0.76}, "part_of_each_relaxation_energy_from_ions_beyond_the_cell_eV": 0.42, "states": [{"charge": 2, "net_spin_μB": 1, "structure_in_HSE06": "One N lies 0.76 Å from a 6-fold site of O, with 1 O at 1.45 Å and 4 Mg at 1.98 to 2.33 Å. Of the host's other atoms, these have drawn apart: Mg–O from 2.10 to 2.85 Å and O–Mg from 2.10 to 2.86 Å.", "relaxation_is_a_rough_one_from_an_extended_curve_in": "HSE06, DD-r²SCAN, HISS and r²SCAN", "relaxation_energy_eV": {"HSE06": 2.43, "DD-r²SCAN": 1.97, "HISS": 2.47, "r²SCAN": 2.42}, "phonon_energy_meV": {"HSE06": 109, "DD-r²SCAN": 113, "HISS": 118, "r²SCAN": 90}, "Huang_Rhys_factor": {"HSE06": 23.0, "DD-r²SCAN": 18.0, "HISS": 22.0, "r²SCAN": 27.0}}, {"charge": 1, "net_spin_μB": 2, "structure_in_HSE06": "One N lies on a 6-fold site of O, with 6 Mg at 2.21 to 2.25 Å.", "relaxation_energy_eV": {"HSE06": 5.63, "DD-r²SCAN": 6.08, "HISS": 6.16, "r²SCAN": 5.58}, "phonon_energy_meV": {"HSE06": 44, "DD-r²SCAN": 45, "HISS": 45, "r²SCAN": 45}, "Huang_Rhys_factor": {"HSE06": 120.0, "DD-r²SCAN": 130.0, "HISS": 130.0, "r²SCAN": 120.0}}], "electron_capture": {"reaction": "N_O(+2) + e⁻ → N_O(+1)", "centre": "attractive", "energy_released_eV": {"HSE06": 6.41, "DD-r²SCAN": 7.6, "HISS": 7.16, "r²SCAN": 6.71}, "barrier_rests_on_an_extended_curve_in": "HSE06 and r²SCAN", "barrier_on_the_curves_eV": {"HSE06": "0.0 to 0.2, by where the extension begins"}, "emitted_light_eV": {"HSE06": 0.78, "DD-r²SCAN": 1.52, "HISS": 1.0, "r²SCAN": 1.14}, "its_width_at_0_K_eV": {"DD-r²SCAN": 0.79, "HISS": 0.72}, "doubts_on_the_cross_section": "In DD-r²SCAN, HISS and r²SCAN the curves cross close to the minimum at which the coupling was taken, where a coupling that is linear in the move vanishes, so the cross-section may be off tenfold or more, mostly by being too small. The coupling was taken at a minimum beyond the stretch over which the curves follow one orbital, so it may be another orbital's. An attractive centre often captures much faster through its hydrogen-like states.", "direct_multiphonon_cross_section_at_300_K_cm²": {"DD-r²SCAN": 2.9e-17, "HISS": 2e-15, "r²SCAN": 8.3e-15}, "its_range_among_the_hybrids_in_decades": 1.8, "in_HSE06": {"coupling_eV_per_u½Å": 0.36, "coupling_taken_at": "N_O(+2)", "Sommerfeld_factor_at_300_K": 20.0}}, "hole_capture": {"reaction": "N_O(+1) + h⁺ → N_O(+2)", "centre": "repulsive", "energy_released_eV": {"HSE06": 0.13, "DD-r²SCAN": 1.02, "HISS": 0.65, "r²SCAN": -1.02}, "barrier_rests_on_an_extended_curve_in": "HSE06 and r²SCAN", "absorbed_light_that_frees_the_carrier_eV": {"HSE06": 5.76, "DD-r²SCAN": 7.1, "HISS": 6.81, "r²SCAN": 4.56}, "doubts_on_the_cross_section": "The coupling was taken at a minimum beyond the stretch over which the curves follow one orbital, so it may be another orbital's.", "direct_multiphonon_cross_section_at_300_K_cm²": {"HSE06": "under 1e-24", "DD-r²SCAN": 1.2e-22, "HISS": "under 1e-24", "r²SCAN": "under 1e-24"}, "in_HSE06": {"coupling_eV_per_u½Å": 0.018, "coupling_taken_at": "N_O(+2)", "Sommerfeld_factor_at_300_K": 0.0013}}, "agreement_between_methods": {"the_level_lies": {"in the gap's lower half": "HSE06, DD-r²SCAN and HISS", "outside the gap": "r²SCAN"}, "the_lower_barrier_on_the_curves_is": {"the hole's": "DD-r²SCAN", "the electron's": "HISS and r²SCAN"}, "the_electron's_capture_is": {"inverted": "HSE06, DD-r²SCAN, HISS and r²SCAN"}, "the_hole's_capture_is": {"not inverted": "HSE06, DD-r²SCAN, HISS and r²SCAN"}, "range_of_λ_among_the_hybrids_as_percent_of_its_mean": 7}, "atoms_in_HSE06": {"orbital_that_takes_the_carrier": "By Löwdin's projections at x = 0.43 and one k-point, which can make like atoms differ, it has 50% on O1 (mostly p) and 35% on N1 (mostly p), and 1% on the half of the atoms that is furthest from the defect.", "bonds_and_near_distances_that_change_most_Å_from_+2_to_+1": ["O1–N1 1.447 → 2.916", "O1–Mg8 2.857 → 2.154", "Mg7–O1 2.852 → 2.153", "Mg6–N1 2.834 → 2.208", "Mg5–N1 2.829 → 2.207", "Mg2–N1 1.982 → 2.208"], "columns": "atom | place at x = 0, in Å from the defect's middle | move to x = 1, in Å | moments at x = 0 and 1, in μB | Bader charges likewise", "nearest_atoms": ["N1 | 0.00 0.00 0.00 | 0.00 -0.54 0.54 | 0.64 1.37 | -0.82 -1.13", "O1 | 0.00 1.02 -1.02 | 0.00 0.50 -0.50 | 0.14 0.05 | -1.05 -1.70", "Mg1 | 0.00 -0.80 -1.81 | 0.00 0.21 0.15 | 0.01 0.03 | 1.72 1.73", "Mg2 | 0.00 1.82 0.79 | 0.00 -0.15 -0.21 | 0.01 0.03 | 1.72 1.73", "Mg3 | -2.21 -0.52 0.52 | -0.03 -0.02 0.02 | 0.03 0.04 | 1.74 1.73", "Mg4 | 2.21 -0.52 0.52 | 0.03 -0.02 0.03 | 0.03 0.04 | 1.74 1.73", "O2 | 2.13 1.59 0.57 | -0.04 -0.05 -0.03 | 0.02 0.03 | -1.72 -1.72", "O3 | -2.13 -0.57 -1.59 | 0.04 0.03 0.05 | 0.02 0.03 | -1.72 -1.72", "O4 | 2.13 -0.58 -1.59 | -0.04 0.03 0.05 | 0.02 0.03 | -1.72 -1.72", "O5 | -2.13 1.59 0.57 | 0.04 -0.05 -0.03 | 0.02 0.03 | -1.72 -1.72", "Mg5 | 0.00 -0.50 2.78 | 0.00 0.01 -0.04 | 0.00 0.03 | 1.73 1.73", "Mg6 | 0.00 -2.79 0.51 | 0.00 0.04 -0.01 | 0.00 0.03 | 1.73 1.73", "Mg7 | 0.00 1.54 -3.83 | 0.00 0.02 0.15 | 0.00 0.00 | 1.73 1.74", "Mg8 | 0.00 3.83 -1.54 | 0.00 -0.16 -0.02 | 0.00 0.00 | 1.73 1.74"]}, "curves_in_HSE06": {"columns": "x | Q in u½Å | the cell's energy in eV above its own minimum, of N_O(+2) | of N_O(+1). Brackets mark a point that the curve leaves out, as one charge's electrons are changing their state there or before it, and a dash one that wasn't obtained.", "points": ["-0.23 | -1.10 | 2.681 | –", "-0.18 | -0.89 | 1.452 | (7.307)", "-0.13 | -0.64 | 0.609 | (6.409)", "-0.11 | -0.55 | 0.425 | (6.191)", "0.00 | 0.00 | 0.000 | (5.211)", "0.14 | 0.69 | 0.276 | 3.786", "0.29 | 1.37 | 0.735 | 2.426", "0.43 | 2.06 | 1.098 | 1.471", "0.57 | 2.75 | 1.214 | 0.821", "0.71 | 3.44 | (0.997) | 0.376", "0.86 | 4.12 | (0.727) | 0.100", "1.00 | 4.81 | (0.624) | 0.000", "1.17 | 5.64 | (0.784) | 0.170", "1.32 | 6.34 | (1.231) | 0.629", "1.46 | 7.03 | (2.020) | 1.430", "1.60 | 7.71 | (3.209) | 2.634"]}, "host_crystal": {"primitive_cell_Å": ["2.1019 -2.1019 0.0000", "-2.1019 0.0000 -2.1019", "2.1019 2.1019 0.0000"], "supercell_matrix": [[1, 4, 5], [-1, -2, 3], [3, -2, -1]], "nearest_image_Å": 12.6, "means_over_directions_in_r²SCAN": {"optical_permittivity": 3.01, "static_permittivity": 9.8, "mean_longitudinal_optical_phonon_meV": 89}, "masses_of_one_band_and_valley_in_HSE06": {"electron": {"density_of_states": 0.36, "harmonic_mean": 0.36}, "hole": {"density_of_states": 2.3, "harmonic_mean": 0.86}}}, "notes_on_the_results": {"notes_with_values_in_HSE06_unless_they_name_another_method": ["N_O(+2) is never the lowest charge (a negative U), by at least 0.16 eV: +3 and +1 are equal at 0.29 eV from the valence band's edge.", "At the other charge's structure N_O(+1) has a lower electronic state than the one whose values are given: by 2.75 eV in HSE06 (net spin 0 μB), 3.03 eV in HISS (net spin 0 μB) and 2.47 eV in r²SCAN (net spin 0 μB).", "In HSE06 the range of the electron's barrier includes an extension from a point at which two orbitals seem to mix, which tends to be too high.", "In HSE06 the carrier changes its orbital on the defect between the minima. The curves keep to one orbital, so barriers beyond that change are less sure.", "In HSE06, DD-r²SCAN, HISS and r²SCAN an atom moves by over 0.6 Å, so one straight vibration describes the change only roughly.", "In DD-r²SCAN and HISS the carrier moves to other atoms on the way to the conduction band, and the curves follow it. Its first orbital might give a lower barrier.", "In r²SCAN the level lies outside the gap, so one of the two charges would give up its carrier to a band."]}, "run_times": ["HSE06 relaxation and search for lower electronic states in our DFT code, 3 runs (160 atoms): 25 to 33 s each on one H100.", "HSE06 in our DFT code: both charges' relaxations, the points of both curves, and the searches for lower electronic states (160 atoms): 305 s on one H100.", "HSE06 relaxation of the perfect supercell, and band edges in the primitive cell, in our DFT code (160 atoms): 14 s on one H200.", "HSE06 electron–phonon couplings with the band edges in our DFT code (160 atoms): 86 s on one H100.", "DD-r²SCAN in our DFT code: both charges' relaxations, the points of both curves, and the searches for lower electronic states (160 atoms): 414 s on one H100.", "DD-r²SCAN relaxation of the perfect supercell, and band edges in the primitive cell, in our DFT code (160 atoms): 20 s on one H200.", "HISS in our DFT code: both charges' relaxations, the points of both curves, and the searches for lower electronic states (160 atoms): 362 s on one H100.", "HISS relaxation of the perfect supercell, and band edges in the primitive cell, in our DFT code (160 atoms): 35 s on one H200.", "r²SCAN in our DFT code: both charges' relaxations, the points of both curves, and the searches for lower electronic states (160 atoms): 1,253 s on 32 vCPUs (AMD EPYC 9755).", "r²SCAN relaxation of the perfect supercell, and band edges in the primitive cell, in our DFT code (160 atoms): 13 s on 32 vCPUs (AMD EPYC)."]}